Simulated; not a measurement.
{"formula": "CaCuGa", "space_group": "Imm2", "property": "orbital make-up of the electronic states", "method": {"name": "r²SCAN, with Löwdin's projections of the states", "program": "our DFT code", "known_error": "In our tests on 61 crystals, our DFT code and VASP agreed within 0.05 eV on a centre and 1 point on a share nine times in ten, but another choice of orbitals often changes a share by 10 to 60% of itself, and typically moves a centre by 0.1 eV, or by 0.3 for an early metal's d and 0.7 for a metal's p."}, "notes": ["Our DFT code projects the states on free atoms' orbitals, made orthogonal by Löwdin's method, and our own script averages over energy, so counts and shares are approximate.", "A shell's centre is the mean energy of the middle 80% of its filled states, over all its element's atoms, and its marks are the means around their 10% and 90% points. Its count includes its share of the bonds, so a formally empty shell has one too.", "Energies are from the Fermi level, and states are counted down to −12 eV, or −17 for Ga 4s and Ga 4p. A shell may have gaps between its marks, so its centre is a mean and needn't be a level. Weight in a distant band can pull a mark far out, and the centre too.", "Densities of states are of both spins, and are converged to about 5%, except beside narrow peaks and in dips. Those at the Fermi level are averaged over about 0.1 eV, so beside a steep edge they take in its tail.", "The rest of the states lies in shells that aren't named, such as most elements' outer s, or in no orbital, as between the atoms. Most metals' empty p shells aren't projected on, so their neighbours' counts and shares take in part of that weight.", "The empty d shell of Ca is projected on for the shares, and not for the counts.", "The d shell of Ca is wide enough to take in part of the neighbours' states, so its weight at the Fermi level can be too high."], "structure": {"cell": {"a": 4.43, "b": 21.629, "c": 7.283}, "sites": [["Ca", "2a", 0, 0, 0], ["Ca", "2b", 0, 0.5, 0.1069], ["Ca", "4d", 0, 0.1638, 0.1077], ["Ca", "4d", 0, 0.3308, 0.995], ["Cu", "4d", 0, 0.0634, 0.3902], ["Cu", "4d", 0, 0.2278, 0.7128], ["Cu", "4d", 0, 0.394, 0.387], ["Ga", "4d", 0, 0.1062, 0.7158], ["Ga", "4d", 0, 0.2724, 0.3868], ["Ga", "4d", 0, 0.4383, 0.7167]], "relaxed_in": "r²SCAN", "starting_structure": "a calculated one from the Open Quantum Materials Database"}, "values": {"filled_shells": {"Cu 3d": {"electrons_per_atom": 9.8, "centre_eV": -3.05, "lower_mark_eV": -3.5, "upper_mark_eV": -2.5}, "Ga 4s": {"electrons_per_atom": 1.5, "centre_eV": -6.16, "lower_mark_eV": -8.0, "upper_mark_eV": -1.9}, "Ga 4p": {"electrons_per_atom": 3.0, "centre_eV": -2.03, "lower_mark_eV": -4.6, "upper_mark_eV": -0.3}}, "states_at_the_fermi_level_per_eV_per_atom": 0.49, "mean_states_per_eV_per_atom_in_ranges_from_the_fermi_level": {"−1.5 to 0 eV": 0.48, "−0.3 to 0 eV": 0.52, "0 to 0.3 eV": 0.44, "0 to 1.5 eV": 0.38}, "shares_at_the_fermi_level_percent": {"Ga 4p": 52, "Ca 3d": 27, "Cu 3d": 8, "Ga 4s": 3, "the rest": 10}, "states_at_the_fermi_level_per_eV_per_atom_of_its_element": {"Ca 3d": 0.4, "Cu 3d": 0.11, "Ga 4s": 0.043, "Ga 4p": 0.76}}, "ground_state": {"method": "r²SCAN", "program": "our DFT code", "energy_above_hull_meV_per_atom": 7, "magnetic_order": "none"}, "notes_on_the_results": {"notes": ["Within 1.5 eV of the Fermi level the density of states, per eV and atom and averaged over about 0.1 eV, is highest (0.56) at −0.70 eV. Within 1.5 eV of the Fermi level it is lowest (0.21) at the upper end of that range.", "The remaining notes are on the crystal's structure and ground state.", "The crystal lies 7 meV per atom above another structure of this formula, one built by analogy with a form of EuCuGa, in space group Imm2 too but with its atoms arranged differently."]}, "run_times": {"this_property": ["Our DFT code, r²SCAN single point with density of states, 2 runs (18 atoms, 8×8×8 k-mesh, 15×15×15 k-mesh for the density of states): 8.4 to 11 min each on 16 vCPUs (Intel Xeon).", "Of these, the runs added for the analysis of the shells (methods run: r²SCAN) used 2.9 vCPU-hours.", "Of these, the runs added for the analysis of the Fermi level (methods run: r²SCAN) used 2.2 vCPU-hours.", "A calculation may also rest on runs that weren't added for it."]}}